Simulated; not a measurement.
{"formula": "Ag6Si2O7", "space_group": "P2_1", "property": "relaxed structure and formation energy", "method": {"name": "r²SCAN", "program": "dft", "known_error": "On oxides and halides in our tests, it missed measured formation enthalpies by 0.07 eV per atom and volumes by 1% on average. Its competing phases and elements may have used any of our builds. Put on one zero, their energies agreed within 0.13 meV per atom in nine of ten, but about one magnetic run in fifty ended in another state."}, "notes": ["The hull is built from a list of measured and predicted phases of these elements, in the same method. Most of those were relaxed by a learned potential and then loosely by DFT, which in a few left the potential's cell as it was.", "In our tests the cohesive energies of 22 transition metals missed by 0.4 eV per atom on average, and a compound carries its elements' errors in proportion.", "A label such as Ag1 counts that element's sites, in the structure's order.", "The formation energy is relative to fcc Ag, diamond Si and O₂ molecules.", "r²SCAN puts Cu's and Ag's filled d levels too high, so such a compound's gap is typically 0.8 to 1.5 eV too narrow, and can close."], "caution": "Some of these results are doubtful; see the notes after them.", "values": {"formation_energy_eV_per_atom": -1.285, "energy_above_hull_meV_per_atom": 20, "cohesive_energy_eV_per_atom": 4.38, "band_gap_eV": 0.57, "gap_is_direct": false, "least_direct_gap_eV": 0.84, "density_g_per_cm3": 6.53, "volume_Å3_per_atom": 13.81, "magnetic_order": "none", "dimensions_of_bonding": 3, "is_polar": true, "nearest_neighbours_Å": {"Si–O": 1.62, "Ag–O": 2.14}, "neighbours": {"Ag1": "3 O (1 at 2.15, 1 at 2.16 and 1 at 2.74 Å, the nearest two 171° apart), 4 Ag at 2.96 to 3.19 Å and 2 Si at 3.06 and 3.19 Å [2 more O at 3.09 to 3.11 Å]", "Ag2": "4 O (2 at 2.26, 1 at 2.37 and 1 at 2.63 Å), 3 Ag (1 at 2.76, 1 at 3.16 and 1 at 3.20 Å) and 1 Si at 3.15 Å", "Ag3": "5 O (2 at 2.18 to 2.26 and 3 at 2.77 to 2.92 Å, the nearest two 168° apart) and 3 Ag (1 at 2.89, 1 at 2.93 and 1 at 3.05 Å) [1 more O at 3.29 Å]", "Ag4": "4 O (2 at 2.22 to 2.24 and 2 at 2.51 to 2.72 Å, the nearest two 158° apart) and 2 Ag at 2.84 and 2.96 Å [AgO₄, with angles of 82 to 158°; 1 more O at 3.21 Å]", "Ag5": "3 O (1 at 2.15, 1 at 2.20 and 1 at 2.41 Å) and 2 Ag at 2.75 and 3.16 Å [AgO₃, flat, with angles of 95, 106 and 159°]", "Ag6": "4 O at 2.24 to 2.66 Å and 2 Ag at 2.95 and 2.97 Å [AgO₄, with angles of 75 to 152°]", "Ag7": "3 O (2 at 2.17 and 1 at 2.52 Å, the nearest two 166° apart), 6 Ag at 2.86 to 3.34 Å and 2 Si at 3.17 and 3.19 Å [1 more Si at 3.29 Å]", "Ag8": "3 O (1 at 2.14, 1 at 2.17 and 1 at 2.51 Å, the nearest two 169° apart), 4 Ag at 2.86 to 3.16 Å and 2 Si at 3.16 Å", "Ag9": "4 O (3 at 2.32 to 2.38 and 1 at 2.76 Å) and 4 Ag at 2.86 to 3.20 Å [2 more O at 3.25 to 3.29 Å]", "Ag10": "4 O at 2.27 to 2.62 Å and 5 Ag at 2.76 to 3.27 Å", "Ag11": "3 O (1 at 2.26, 1 at 2.37 and 1 at 2.44 Å) and 4 Ag at 2.75 to 2.97 Å", "Ag12": "4 O (2 at 2.15, 1 at 2.78 and 1 at 2.79 Å, the nearest two 169° apart), 5 Ag at 2.93 to 3.29 Å and 2 Si at 3.19 and 3.27 Å", "Si1, Si2, Si3 and Si4": "4 O at 1.62 to 1.67 Å [SiO₄ tetrahedron, angles 106 to 113°]", "O1 and O13": "1 Si at 1.62 to 1.65 Å and 3 Ag (2 at 2.15 to 2.41 and 1 at 2.51 to 2.79 Å)", "O2, O3, O5, O9 and O14": "1 Si at 1.62 to 1.64 Å and 3 Ag at 2.14 to 2.52 Å", "O4": "2 Si at 1.66 and 1.67 Å (128° apart) and 1 Ag at 2.63 Å", "O6": "1 Si at 1.62 Å and 4 Ag (1 at 2.15 and 3 at 2.51 to 2.77 Å)", "O7": "2 Si at 1.65 and 1.66 Å (138° apart) and 2 Ag at 2.66 and 2.92 Å", "O8 and O11": "1 Si at 1.62 to 1.63 Å and 4 Ag (2 at 2.15 to 2.27 and 2 at 2.62 to 2.78 Å)", "O10": "1 Si at 1.64 Å and 4 Ag (3 at 2.17 to 2.44 and 1 at 2.77 Å)", "O12": "1 Si at 1.65 Å and 4 Ag at 2.17 to 2.76 Å"}, "shortest_distances_of_other_pairs_Å": {"Si–Si": 2.99}, "lowest_mixture_of_other_formulas": [{"formula": "Ag4SiO4", "space_group": "P4_2/n", "share_of_atoms": 0.9, "formation_energy_eV_per_atom": -1.114, "structure_is_from": "the Materials Project"}, {"formula": "SiO2", "space_group": "P3_221", "share_of_atoms": 0.1, "formation_energy_eV_per_atom": -3.021, "structure_is_from": "the Materials Project"}], "energy_above_that_mixture_meV_per_atom": 20}, "measured": ["Measured at an unlisted temperature: a = 5.304 Å, b = 9.753 Å, c = 15.928 Å and β = 91.17° (Linke and Jansen, Zeitschrift für anorganische und allgemeine Chemie, 1996; COD 1509947). The relaxed volume is 0.6% larger. In the measured cell, the relaxed fractional coordinates put the farthest atom 0.40 Å from its measured place.", "Measured on Ag6Si2O7 (monoclinic, P2/c): density 6.58 g/cm³ (single crystal).", "Measured: volume 13.73 Å³/atom (diffraction)."], "structure": {"cell": {"a": 5.327, "b": 9.839, "c": 15.815, "beta": 90.44}, "sites": [["Ag", "2a", 0.1747, -0.0139, 0.0748], ["Ag", "2a", 0.2729, 0.0109, 0.8037], ["Ag", "2a", 0.2738, 0.0311, 0.2929], ["Ag", "2a", 0.293, 0.24, 0.9835], ["Ag", "2a", 0.2656, 0.2949, 0.6606], ["Ag", "2a", 0.2908, 0.2762, 0.452], ["Ag", "2a", 0.2826, 0.0053, 0.5748], ["Ag", "2a", 0.2933, 0.292, 0.1888], ["Ag", "2a", 0.268, 0.4951, 0.3251], ["Ag", "2a", 0.2737, 0.7963, 0.9165], ["Ag", "2a", 0.2937, 0.8311, 0.4264], ["Ag", "2a", 0.3061, 0.5, 0.8243], ["Si", "2a", 0.2326, 0.7445, 0.6938], ["Si", "2a", 0.2475, 0.5428, 0.0647], ["Si", "2a", 0.2338, 0.5614, 0.5354], ["Si", "2a", 0.2843, 0.7555, 0.1995], ["O", "2a", 0.082, 0.8481, 0.2489], ["O", "2a", 0.1207, 0.4096, 0.5514], ["O", "2a", 0.1441, 0.3871, 0.0773], ["O", "2a", 0.1361, 0.6351, 0.1443], ["O", "2a", 0.139, 0.9029, 0.6857], ["O", "2a", 0.1167, 0.6786, 0.7788], ["O", "2a", 0.1236, 0.6621, 0.6106], ["O", "2a", 0.1331, 0.602, 0.9768], ["O", "2a", 0.137, 0.6204, 0.4453], ["O", "2a", 0.4589, 0.0571, 0.456], ["O", "2a", 0.4466, 0.0445, 0.9329], ["O", "2a", 0.459, 0.2358, 0.3093], ["O", "2a", 0.4415, 0.8457, 0.1297], ["O", "2a", 0.4764, 0.677, 0.2637]], "relaxed_in": "r²SCAN", "before_relaxation": {"source": "a measured one from the Crystallography Open Database", "space_group": "P2_1", "cell": {"a": 5.304, "b": 9.753, "c": 15.928, "beta": 91.17}, "sites": [["Ag", "2a", 0.1773, 0, 0.077], ["Ag", "2a", 0.2332, 0.0261, 0.8013], ["Ag", "2a", 0.2444, 0.037, 0.2937], ["Ag", "2a", 0.2468, 0.2458, 0.9633], ["Ag", "2a", 0.2469, 0.2904, 0.6701], ["Ag", "2a", 0.2544, 0.2687, 0.4502], ["Ag", "2a", 0.2599, 0.0131, 0.5683], ["Ag", "2a", 0.2637, 0.2888, 0.185], ["Ag", "2a", 0.2709, 0.4962, 0.3248], ["Ag", "2a", 0.2934, 0.8077, 0.9258], ["Ag", "2a", 0.297, 0.8223, 0.4247], ["Ag", "2a", 0.3202, 0.5098, 0.8256], ["Si", "2a", 0.2562, 0.7527, 0.6936], ["Si", "2a", 0.2592, 0.5394, 0.0595], ["Si", "2a", 0.2588, 0.5527, 0.542], ["Si", "2a", 0.2875, 0.7563, 0.1944], ["O", "2a", 0.079, 0.8495, 0.2387], ["O", "2a", 0.1358, 0.403, 0.5554], ["O", "2a", 0.143, 0.3863, 0.0699], ["O", "2a", 0.1453, 0.6354, 0.1355], ["O", "2a", 0.1458, 0.9076, 0.6809], ["O", "2a", 0.1487, 0.6914, 0.7794], ["O", "2a", 0.1498, 0.6576, 0.6145], ["O", "2a", 0.1565, 0.6046, 0.9719], ["O", "2a", 0.1752, 0.6143, 0.4515], ["O", "2a", 0.4338, 0.0455, 0.4451], ["O", "2a", 0.4347, 0.0364, 0.933], ["O", "2a", 0.4367, 0.2517, 0.3091], ["O", "2a", 0.4492, 0.8479, 0.1281], ["O", "2a", 0.4697, 0.6762, 0.2611]]}}, "notes_on_the_results": {"notes": ["DFT reaches this structure both by itself and after a learned potential has taken the relaxation's first steps. No distortion of lower symmetry was looked for, except any that an order of spins or orbitals brings, so the crystal may be unstable against one.", "With a gap as narrow as this crystal's, r²SCAN can put the wrong valley lowest, as it does in Ge.", "The crystal's relaxation moved far from the starting structure.", "Through its 3 to 5 O, each Ag shares a face with 0 to 1 Ag, edges with 0 to 3 Ag and 0 to 1 Si, and corners with 4 to 7 Ag (Ag–O–Ag 67 to 144°) and 3 to 5 Si. Through its 4 O, Si1 shares an edge with 1 Ag, and corners with 11 Ag and 1 Si (Si–O–Si 138°). Through their 4 O, Si2 and Si3 each share corners with 12 Ag and 1 Si (Si–O–Si 128 to 138°). Through its 4 O, Si4 shares corners with 10 Ag and 1 Si (Si–O–Si 128°).", "Another structure of this formula, a measured one (COD 2105377) in space group P2/c, lies 1 meV per atom below the crystal, which counts as a tie, and its volume is about 3% smaller.", "The relaxed crystal is itself among the listed phases, one from the Materials Project, and the Materials Project or the COD lists a sample in its space group.", "No lower state came from starting with parallel or opposed spins.", "The band gap is indirect, from the zone-boundary point k = (0.5, 0, −0.5) to Γ. The least direct gap lies at Γ. Here k is in the reciprocal axes of the conventional cell."]}, "run_times": {"relaxation_and_ground_state": ["The learned potential PET-MAD, first guess at the structure, which DFT may not use (60 atoms): 42 s on 4 vCPUs (AMD EPYC).", "r²SCAN single point, 7 runs (60 atoms): from 15 s (16 k-points, light settings) to 48 s (12 k-points, spin-polarised) on 16 vCPUs, summing to 3.6 min.", "r²SCAN relaxation, 2 runs (60 atoms): 48 s (30 k-points, 6 steps) and 3.4 min (12 k-points, 9 steps) on 16 vCPUs.", "r²SCAN single point with band energies, 2 runs (60 atoms, 30 k-points): 1.8 min (bands at 84 k-points) and 2.2 min (bands at 20 k-points) on 16 vCPUs.", "Together these used 3.2 vCPU-hours."]}}